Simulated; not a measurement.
{"formula": "CsPbF3", "space_group": "R3c", "property": "phonon spectrum", "method": {"name": "harmonic phonons by finite displacements in r²SCAN", "program": "The DFT code for the forces and phonopy 4.13 for the interpolation, with our own scripts for the force constants and sums", "known_error": "In our tests of r²SCAN on insulators without moments, the highest optical frequency at Γ, without any longitudinal shift, was typically 1.3% from the measured one (91 crystals) and the entropy at 298 K 1.2% (62), with nine in ten within about 6 and 4%, but one soft polar mode was 30% too low."}, "notes": ["The force constants are from frozen waves at 4 distinct wavevectors, on a superlattice that is at least 13 Å across.", "The LO–TO splitting is from Born charges and ε∞ found by perturbation theory with r²SCAN.", "The sums over the modes are given whether or not the crystal survives to each temperature, and leave out anharmonicity and thermal expansion.", "An instability between the calculated wavevectors could be missed, as could a weak one to a uniform strain.", "The Debye temperature is that of a Debye spectrum with the same mean frequency, and can lie far from the usual one, which rests on the sound waves.", "The dispersion's lines are in the reciprocal axes of the conventional cell, and run from Γ up to the wave that doubles the primitive cell. A point with * is interpolated, which is least sure for the lowest branches, and can make a real mode imaginary. At ζ = 0 the longitudinal modes have their shift for that direction.", "Wavevectors q are in the reciprocal axes of the conventional cell.", "The vibrations are calculated without spin–orbit coupling, which can shift them with such heavy atoms.", "The remaining notes are on the crystal's structure and ground state.", "Without spin–orbit coupling, the gap in r²SCAN of a halide of Tl or Pb is typically about 10% too narrow.", "With spin–orbit coupling a gap in r²SCAN is usually too narrow, so it needn't be nearer the real one than the gap without."], "caution": "Some of these results are doubtful; see the notes after them.", "values": {"has_imaginary_modes": null, "highest_frequency_cm-1": 410, "optical_frequencies_at_gamma_cm-1": [59, 59, 62, 62, 62, 66, 66, 70, 81, 92, 98, 98, 105, 105, 116, 116, 121, 121, 159, 159, 167, 171, 171, 197, 309, 309, 410], "frequencies_at_zone_boundary_cm-1": {"q = (1/2, 0, 1/2)": [12, 12, 41, 41, 47, 47, 66, 66, 72, 72, 77, 77, 81, 81, 94, 94, 107, 107, 141, 141, 150, 150, 185, 185, 254, 254, 262, 262, 375, 375], "q = (0, 1/2, 1)": [26, 30, 30, 34, 38, 46, 51, 52, 60, 70, 81, 88, 90, 92, 103, 108, 113, 116, 120, 141, 146, 153, 162, 176, 184, 196, 199, 309, 373, 396], "q = (0, 0, 3/2)": [35, 35, 35, 35, 38, 38, 74, 74, 74, 74, 77, 77, 102, 102, 102, 102, 104, 104, 143, 143, 143, 143, 176, 176, 254, 254, 254, 254, 377, 377]}, "dispersion_cm-1": {"(ζ, 0, 0)": {"ζ = 0": [0, 0, 0, 59, 59, 62, 63, 65, 66, 67, 70, 81, 92, 98, 99, 105, 107, 116, 116, 121, 121, 159, 167, 167, 171, 197, 307, 309, 342, 410], "ζ = 3/4*": [20, 30, 35, 40, 43, 50, 56, 66, 70, 71, 75, 86, 89, 92, 99, 101, 110, 116, 134, 136, 144, 155, 177, 186, 191, 246, 254, 280, 368, 391], "ζ = 3/2": [26, 30, 30, 34, 38, 46, 51, 52, 60, 70, 81, 88, 90, 92, 103, 108, 113, 116, 120, 141, 146, 153, 162, 176, 184, 196, 199, 309, 373, 396]}, "(ζ, ζ, 0)": {"ζ = 0": [0, 0, 0, 59, 59, 62, 63, 65, 66, 67, 70, 81, 92, 98, 99, 105, 107, 116, 116, 121, 121, 159, 167, 167, 171, 197, 307, 309, 342, 410], "ζ = 1/3*": [15, 26, 30, 36, 38, 51, 54, 59, 72, 76, 78, 86, 87, 88, 95, 98, 109, 109, 139, 141, 147, 149, 174, 191, 196, 225, 238, 282, 381, 385], "ζ = 1/2": [26, 30, 30, 34, 38, 46, 51, 52, 60, 70, 81, 88, 90, 92, 103, 108, 113, 116, 120, 141, 146, 153, 162, 176, 184, 196, 199, 309, 373, 396]}, "(0, 0, ζ)": {"ζ = 0": [0, 0, 0, 59, 59, 62, 62, 63, 66, 66, 74, 81, 98, 98, 99, 105, 105, 116, 116, 121, 123, 159, 159, 167, 171, 171, 309, 309, 349, 410], "ζ = 3/4*": [18, 18, 34, 46, 50, 50, 67, 67, 68, 72, 72, 84, 96, 97, 97, 106, 106, 117, 125, 125, 153, 158, 158, 173, 197, 197, 295, 295, 355, 401], "ζ = 3/2": [35, 35, 35, 35, 38, 38, 74, 74, 74, 74, 77, 77, 102, 102, 102, 102, 104, 104, 143, 143, 143, 143, 176, 176, 254, 254, 254, 254, 377, 377]}}, "density_of_states": {"bin_width_cm-1": 25, "percent_of_modes": [4, 14, 15, 16, 11, 9, 5, 8, 3, 2, 2, 2, 1, 0, 2, 4, 1]}, "mean_frequency_cm-1": 129, "mean_frequency_by_element_cm-1": {"Cs": 55, "Pb": 85, "F": 168}, "debye_temperature_of_the_mean_frequency_K": 248, "widest_gap_cm-1": 29, "branch_groups": [{"branches": 28, "range_cm-1": [0, 313], "kinetic_energy_percent": {"F": 57, "Cs": 21, "Pb": 21}}, {"branches": 2, "range_cm-1": [342, 410], "kinetic_energy_percent": {"F": 96}}], "zero_point_energy_meV_per_atom": 24.0, "vibrational_free_energy_meV_per_atom": {"50 K": 22, "100 K": 14, "200 K": -15, "298 K": -55, "600 K": -222, "1000 K": -503}, "vibrational_entropy_J_per_K_mol_atoms": {"50 K": 9.4, "100 K": 20.2, "200 K": 34.6, "298 K": 43.9, "600 K": 60.9, "1000 K": 73.6}, "isochoric_heat_capacity_J_per_K_mol_atoms": {"50 K": 12.2, "100 K": 18.6, "200 K": 22.6, "298 K": 23.8, "600 K": 24.6, "1000 K": 24.8}, "isochoric_specific_heat_at_298_K_J_per_g_K": 0.3, "mean_on_site_force_constant_N_per_m": {"Cs": 30, "Pb": 127, "F": 43}, "rms_displacement_along_one_axis_at_298_K_Å": null, "rms_displacement_along_one_axis_at_0_K_Å": null, "rms_displacement_by_axis_at_298_K_Å": null}, "structure": {"cell": {"a": 6.911, "c": 16.019}, "sites": [["Cs", "6a", 0, 0, 0], ["Pb", "6a", 0, 0, 0.2495], ["F", "18b", 0.04, 0.4622, 0.008]], "relaxed_in": "r²SCAN", "starting_structure": "a measured one from the Crystallography Open Database"}, "ground_state": {"method": "r²SCAN", "program": "dft", "energy_above_hull_meV_per_atom": 0, "magnetic_order": "none"}, "notes_on_the_results": {"notes": ["The optical frequencies at Γ are without the shift of the longitudinal modes, which takes none above the highest.", "The zone's boundary is listed only where a wave doubles the cell. The softest mode there has 48% of its kinetic energy on Cs, 30% on F and 22% on Pb, and moves the atoms mostly perpendicular to c. F moves furthest.", "A mode at Γ or on the zone's boundary is too soft, beside the calculation's noise, to be sure of its frequency or that it's real, so the displacements are unsettled and may be far off, and the sums at 50 to 200 K are less sure than the rest."]}, "run_times": {"this_property": ["r²SCAN single point, 46 runs: from 14 s (10 atoms, 4×4×4 k-mesh) to 35 s (20 atoms, 32 k-points) on 4 vCPUs (AMD EPYC), summing to 21 min.", "r²SCAN DFPT permittivity and Born charges with their ground state (10 atoms, 50 k-points, further k-points of its own for the field's response): 10 s on 16 vCPUs (AMD EPYC).", "phonopy, phonon spectrum and thermal properties from given force constants (10 atoms): 3 s on 4 vCPUs (AMD EPYC).", "phonopy, phonon density of states from given force constants (10 atoms): 2 s on 4 vCPUs (AMD EPYC).", "phonopy, phonon dispersion from given force constants (10 atoms): 2 s on 4 vCPUs (AMD EPYC).", "Together these used 87 vCPU-minutes."]}}